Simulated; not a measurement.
{"property": "adsorption energy", "adsorbate": "SiH3(NMe2)", "adsorbate_name": "(dimethylamino)silane", "adsorbate_formula": "C2H9NSi", "surface": "Ru(0001), with a quarter layer of O in hcp hollows (2×2)", "series": ["Adsorption of the dimethylaminosilanes on Ru(0001), with a quarter layer of O in hcp hollows (2×2), changing the number of amino groups", "Adsorption of the monoaminosilanes on Ru(0001), with a quarter layer of O in hcp hollows (2×2), changing the amino group", "Adsorption of SiH3(NMe2) on metals with adsorbed O, changing the metal, with its usual cover of O", "Adsorption of SiH3(NMe2) on the metals, nitrides and oxides that meet in selective deposition, changing the surface", "Adsorption of SiH3(NMe2) on Ru(0001), changing how the surface is ended"], "definition": "The energy of the slab with one adsorbate, less those of the relaxed clean slab and the free adsorbate, so that a negative one means binding. It has no zero-point, thermal or spin–orbit term.", "method": "Plane-wave PAW DFT, with a dipole correction and Gaussian smearing of 0.2 eV, extrapolated to none. r²SCAN+rVV10 relaxed the slabs at a cutoff of 570 eV with a shifted 2×2 mesh, and their energies are single points with a shifted 3×3 mesh. rev-vdW-DF2 and vdW-DF2 each relaxed the lowest structure and its references again, with no search of its own (so a looser form may be lower in it) and with the slab scaled to its own lattice, at 510 eV (570 for vdW-DF2). The free adsorbate is in a box, at Γ with 0.01 eV of smearing, relaxed from a conformer that the learned potential OrbMol chose. The DFT code's cutoffs are the middle of a smooth edge, and its single points have its search for lower electronic states. The slab's runs have no spin.", "slab": "The slab was cut from the bulk crystal, with 4 atomic layers. The lowest 2 are held at the bulk's places. Its cell has 64 Ru and 4 O, and one adsorbate on one side, which is 0.99 per nm².", "search": "The learned potential PET-MAD with D3 and another learned potential proposed poses from 240 starts and 48 further moves. DFT took a few steps in 20 trials, and went on to relax 6. The search was for the whole molecule, and didn't look for its reactions, whose products may lie much lower. Starts were put in contact, so a barrier may lie between the gas and a structure here.", "known_errors": "This sort of face wasn't checked against measurements. On others r²SCAN+rVV10 mostly bound small adsorbates too strongly, with mean errors of 23% for atoms, radicals and CO on bare metals, 31% for other molecules there and 41% on bare conducting compounds. Against the RPA on its own structures, on Cu, Ru, Mo and TiN, r²SCAN+rVV10 bound molecules more strongly by 0.42 eV on average (44%, in 38 cases), and atoms and radicals by 0.45 eV (12%, in 17). rev-vdW-DF2 did so by 21% and 13%. In 70 random cases, two searches that were at least as thorough as this one differed by over 0.05 eV in five (by up to 1.2 eV, or about 50%), and in a sixth only one of them found a minimum with the molecule whole. So a lower structure is missed in a few per cent or more. In 25 cases, 1.3 to 2 times the area moved the energy by 0.02 eV on average (1%), and 0.19 at most. On ten metallic faces two more held layers moved CO's and O's energies by 0.06 eV on average (2%), and by 0.13 at most.", "adsorption_energy_eV": {"r²SCAN+rVV10": -1.3, "rev-vdW-DF2": -1.09, "vdW-DF2": -0.78}, "agreement": "The 3 functionals agree on the sign. They span 0.52 eV, or 40% of r²SCAN+rVV10's value.", "lower_product_from_another_start": {"about": "So in r²SCAN+rVV10 the whole adsorbate is at best metastable. The barrier to this wasn't calculated and may be high, and other products may lie lower.", "binding": "It is split into C2H7NSi (bonded to the surface's Ru) and 2 × H (bonded to the surface's Ru). Within the adsorbate 2 Si–H bonds opened.", "energy_from_the_same_zero_eV": {"r²SCAN+rVV10": -3.16, "rev-vdW-DF2": -2.84, "vdW-DF2": -1.27}}, "log10_of_the_desorption_rate_per_s": {"about": "Only an estimate, which takes the binding energy for the barrier. Its prefactor of 1e16 per second is assumed, and could be off by two or three powers of ten. Each 0.1 eV of error in the energy is about another, and r²SCAN+rVV10 mostly binds too strongly, so the true rate is probably higher, and may lie outside the range. A reaction may come first.", "150 °C": {"r²SCAN+rVV10": 1, "range_over_the_functionals": [1, 7]}, "300 °C": {"r²SCAN+rVV10": 5, "range_over_the_functionals": [5, 9]}}, "in_r²SCAN+rVV10": {"geometry": {"about": "A bond here is a distance within 0.4 Å of the sum of two covalent radii, or 0.3 Å with H.", "binding": "Its N is bonded to 1 Ru of the surface.", "bonds_to_the_surface": {"adsorbate N (which had bonds to 2 C and 1 Si) to surface Ru": {"ang": [2.4], "bond_index_ICOBI": [0.28]}}, "height_of_its_lowest_N_over_the_outermost_O_ang": 1.31, "its_most_changed_bonds_free_and_adsorbed_ang": {"Si–N": [[1.717, 1.803]], "C–N": [[1.45, 1.489], [1.45, 1.489]]}, "angles_free_and_adsorbed_deg": {"at its bonded N": [[112.9, 120.3, 120.3], [106.4, 106.4, 106.5]]}, "largest_move_in_the_slab_but_for_H_ang": {"Ru": 0.14}, "shortest_distance_to_its_periodic_images_ang": 6.0}, "parts_of_the_energy_eV": {"straining_the_slab": 0.14, "straining_the_adsorbate": 0.28, "between_its_periodic_images_without_the_slab": 0.0, "joining_the_two_in_those_shapes": -1.72}, "rVV10's_term_within_the_whole_eV": -0.59, "bader_charges_e": {"net_on_the_adsorbate's_atoms": 0.12, "at_its_closest_bonds_before_and_after": {"adsorbate N (which had bonds to 2 C and 1 Si)": [-1.54, -1.41], "surface Ru": [-0.01, 0.11]}}, "dipole_of_the_free_adsorbate_debye": 1.03, "work_function_clean_and_covered_eV": [5.29, 4.32], "d_band_centre_of_the_clean_site_from_the_fermi_level_eV": {"Ru": -1.64}, "other_relaxed_structures": [{"binding": "1 of its H is bonded to 1 Ru of the surface.", "closest_bonds": ["adsorbate H (which had bonds to 1 C) to surface Ru, 1.91 Å"], "energy_from_the_same_zero_eV": -0.95}], "structure": {"about": "In Å, from the slab's nearest atom, with z along the outward normal.", "cell_ang": [[10.788, 0.0, 0.0], [-5.394, 9.343, 0.0], [0.0, 0.0, 28.0]], "adsorbate": ["Si 1.23 2.45 2.02", "H -0.02 1.76 1.65", "H 1.21 3.88 1.66", "H 1.43 2.33 3.50", "C 3.86 2.30 1.88", "N 2.67 1.62 1.32", "C 2.67 0.24 1.88", "H 4.77 1.79 1.55", "H 3.83 2.27 2.98", "H 3.89 3.34 1.56", "H 3.56 -0.29 1.55", "H 2.68 0.28 2.98", "H 1.78 -0.31 1.56"], "nearest_atoms_of_the_slab": ["O 0.00 0.00 0.00", "O 2.74 4.74 0.00", "Ru 2.69 1.60 -1.08", "O 5.41 0.03 0.02", "Ru 3.98 -0.79 -1.13", "Ru 1.43 -0.80 -1.13", "Ru 5.41 1.68 -1.13", "Ru 4.15 3.90 -1.13", "Ru -0.01 1.69 -1.12", "Ru 1.27 3.91 -1.12", "Ru -1.27 3.89 -1.13", "Ru 2.70 -2.99 -1.12", "Ru 6.67 3.89 -1.12"]}}, "as_the_other_functionals_relaxed_it": {"rev-vdW-DF2": {"lattice_longer_by_percent": 0.5, "bond_from_its_N_to_Ru_ang": 2.42}, "vdW-DF2": {"lattice_longer_by_percent": 3.6, "binding": "Its N is near enough to the surface's Ru for a long or partial bond.", "distance_from_its_N_to_Ru_ang": 2.74}}, "orbital_levels_from_the_vacuum_eV": {"about": "An empty level within 1.2 eV of the vacuum is left out.", "r²SCAN+rVV10": {"free_adsorbate": {"highest_filled": -5.36}}}, "runs_below": "They are those on the slab with its adsorbate, and any that ran out of memory. The references' had like inputs, and are left out with their warnings. The first steps were stopped after six on purpose, which the DFT code can call a failure.", "run_times": ["relaxations with a learned potential, and not DFT (81 atoms): 28 s on one shared H100.", "search for poses with the learned potential PET-MAD-S 1.6.0 and D3 (81 atoms): 751 s on 16 vCPUs (Intel Xeon).", "r²SCAN+rVV10 first steps from several poses in the DFT code, 6 runs (81 atoms): 399 to 1,057 s each on 8 vCPUs (AMD EPYC).", "r²SCAN+rVV10 relaxation, 4 runs (81 atoms): 295 to 2,111 s each on 8 vCPUs (AMD EPYC, Intel Xeon).", "r²SCAN+rVV10 single point, 3 runs (81 atoms): 402 to 683 s each on 8 vCPUs (AMD EPYC, Intel Xeon).", "rev-vdW-DF2 relaxation, 2 runs (81 atoms): 340 to 763 s each on 8 vCPUs (Intel Xeon).", "rev-vdW-DF2 single point, 2 runs (81 atoms): 92 to 203 s each on 8 vCPUs (AMD EPYC, Intel Xeon).", "vdW-DF2 relaxation, 2 runs (81 atoms): 166 to 294 s each on 8 vCPUs (AMD EPYC).", "vdW-DF2 single point, 2 runs (81 atoms): 136 to 168 s each on 8 vCPUs (Intel Xeon)."]}